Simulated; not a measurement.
{"formula": "Bi2Ge2S5", "space_group": "P-3m1", "property": "phonon spectrum", "method": {"name": "harmonic phonons by finite displacements in r²SCAN+rVV10", "program": "Our DFT code for the forces and phonopy 4.13 for the interpolation, with our own scripts for the force constants and sums", "known_error": "In our tests of r²SCAN, 11 of 136 crystals with a measured structure had an imaginary mode, and in 7 crystals whose lowest mode was at 20i to 73i cm⁻¹, VASP's lay within 9 cm⁻¹ of it."}, "notes": ["The force constants are from frozen waves at 8 distinct wavevectors, on a superlattice that is at least 15 Å across.", "The LO–TO splitting is from Born charges and ε∞ found by perturbation theory in our DFT code with r²SCAN.", "The zone's boundary is listed only where a wave doubles the cell.", "The dispersion's lines are in the reciprocal axes of the conventional cell, and run from Γ up to the wave that doubles the primitive cell. A point with * is interpolated, which is least sure for the lowest branches, and can make a real mode imaginary. At ζ = 0 the longitudinal modes have their shift for that direction.", "A negative frequency is an imaginary one.", "The vibrations are calculated without spin–orbit coupling, which can shift them with such heavy atoms.", "The remaining notes are on the crystal's structure and ground state.", "The ground state's two gaps alone don't show whether spin–orbit coupling has inverted the bands.", "Without spin–orbit coupling, the gap in r²SCAN+rVV10 of a compound of Pb, Bi or Po can be far wider than the real one, as it is in PbTe and Bi₂Te₃.", "With spin–orbit coupling a gap in r²SCAN+rVV10 is usually too narrow, unless the bands are inverted, so it needn't be nearer the real one than the gap without."], "caution": "Some of these results are doubtful; see the notes after them.", "structure": {"cell": {"a": 3.925, "c": 15.657}, "sites": [["Bi", "2c", 0, 0, 0.3154], ["Ge", "2d", "1/3", "2/3", 0.0971], ["S", "1a", 0, 0, 0], ["S", "2d", "1/3", "2/3", 0.4099], ["S", "2d", "1/3", "2/3", 0.8074]], "relaxed_in": "r²SCAN+rVV10", "starting_structure": "a calculated one, made by putting other elements into a structure from the Materials Project or the Crystallography Open Database and relaxing it with the learned potential PET-OMat"}, "values": {"has_imaginary_modes": true, "most_imaginary_frequency_cm-1": -99, "most_imaginary_at": "L", "highest_frequency_cm-1": 281, "optical_frequencies_at_gamma_cm-1": [-97, -97, 28, 28, 52, 61, 61, 63, 63, 102, 147, 147, 160, 188, 188, 196, 218, 218, 219, 219, 250, 261, 273, 281], "frequencies_at_zone_boundary_cm-1": {"L": [-99, -92, 46, 50, 51, 58, 61, 64, 75, 97, 104, 112, 119, 139, 154, 158, 170, 174, 188, 193, 212, 214, 221, 230, 238, 253, 259], "M": [-99, -91, 47, 49, 50, 59, 60, 64, 76, 96, 106, 114, 119, 133, 157, 158, 174, 177, 185, 191, 206, 217, 218, 235, 236, 253, 259], "A": [-93, -93, 15, 15, 23, 26, 26, 44, 62, 62, 63, 63, 104, 141, 141, 160, 193, 193, 214, 214, 221, 221, 242, 253, 261, 276, 280]}, "dispersion_cm-1": {"(ζ, 0, 0)": {"ζ = 0": [-97, 0, 0, 0, 28, 28, 44, 52, 61, 63, 63, 102, 147, 147, 160, 173, 188, 196, 214, 218, 218, 219, 250, 255, 261, 273, 281], "ζ = 1/4": [-77, -47, 30, 40, 42, 46, 53, 65, 71, 89, 92, 100, 116, 129, 142, 145, 158, 171, 181, 209, 213, 225, 242, 244, 253, 261, 267], "ζ = 1/2": [-99, -91, 47, 49, 50, 59, 60, 64, 76, 96, 106, 114, 119, 133, 157, 158, 174, 177, 185, 191, 206, 217, 218, 235, 236, 253, 259]}, "(ζ, ζ, 0)": {"ζ = 0": [-97, 0, 0, 0, 28, 28, 44, 52, 61, 63, 63, 102, 147, 147, 160, 173, 188, 196, 214, 218, 218, 219, 250, 255, 261, 273, 281], "ζ = 1/3*": [-67, -67, -65, 49, 52, 60, 60, 89, 89, 108, 108, 136, 136, 138, 140, 147, 164, 164, 179, 211, 211, 228, 228, 235, 235, 242, 244], "ζ = 1/2": [-99, -91, 47, 49, 50, 59, 60, 64, 76, 96, 106, 114, 119, 133, 157, 158, 174, 177, 185, 191, 206, 217, 218, 235, 236, 253, 259]}, "(0, 0, ζ)": {"ζ = 0": [-97, -97, 0, 0, 0, 28, 28, 52, 61, 61, 63, 63, 103, 147, 147, 160, 188, 188, 218, 218, 219, 219, 242, 253, 261, 276, 281], "ζ = 1/4*": [-95, -95, 10, 10, 15, 28, 28, 49, 62, 62, 63, 63, 104, 144, 144, 160, 191, 191, 216, 216, 221, 221, 242, 253, 261, 276, 280], "ζ = 1/2": [-93, -93, 15, 15, 23, 26, 26, 44, 62, 62, 63, 63, 104, 141, 141, 160, 193, 193, 214, 214, 221, 221, 242, 253, 261, 276, 280]}}, "density_of_states": {"bin_width_cm-1": 20, "percent_of_modes": [1, 4, 12, 8, 5, 8, 5, 10, 6, 6, 7, 8, 9, 3, 0], "percent_imaginary": 8.4}, "mean_frequency_cm-1": null, "zero_point_energy_meV_per_atom": null, "vibrational_entropy_J_per_K_mol_atoms": null, "isochoric_heat_capacity_J_per_K_mol_atoms": null}, "ground_state": {"method": "r²SCAN+rVV10", "program": "our DFT code", "energy_above_hull_meV_per_atom": 85, "magnetic_order": "none"}, "notes_on_the_results": {"notes": ["There are imaginary modes at 8 of the 8 wavevectors that were calculated. The lowest calculated mode is 99i cm⁻¹ at L. It has 54% of its kinetic energy on Ge and 45% on S. S moves furthest. So the crystal would distort at 0 K, unless zero-point motion prevents it. Heat can make such a structure stable, which harmonic phonons can't show.", "The optical frequencies at Γ are without the shift of the longitudinal modes, which takes none above the highest.", "The sums over the modes don't count as values, since they need every mode to be real. With every imaginary mode, which is 8.4% of all, taken as a real one of the same size, the sums over the zone give a mean frequency of 138 cm⁻¹, a zero-point energy of 25.7 meV per atom, and at 298 K an entropy of 40.4 and a heat capacity of 23.8 J/(K·mol of atoms)."]}, "run_times": {"this_property": ["Our DFT code, r²SCAN+rVV10 single point (9 atoms, 288 k-points): 16 s on 4 vCPUs (AMD EPYC).", "Our DFT code, r²SCAN+rVV10 single point, 15 runs: from 15 s (9 atoms, 288 k-points) to 39 s (18 atoms, 144 k-points) on 16 vCPUs (AMD EPYC), summing to 5.7 min.", "Our DFT code, r²SCAN+rVV10 single point, 52 runs: from 18 s (18 atoms, 144 k-points) to 2.5 min (36 atoms, 72 k-points) on 16 vCPUs, summing to 56 min.", "Our DFT code, r²SCAN DFPT permittivity and Born charges with their ground state (9 atoms, 225 k-points, 1,152-point k-mesh for the density and further k-points of its own for the field's response): 44 s on 16 vCPUs (AMD EPYC).", "phonopy, phonon spectrum and thermal properties from given force constants (9 atoms): 3 s on 4 vCPUs (AMD EPYC).", "phonopy, phonon density of states from given force constants (9 atoms): 3 s on 4 vCPUs (AMD EPYC).", "phonopy, phonon dispersion from given force constants (9 atoms): 2 s on 4 vCPUs (AMD EPYC).", "Together these used 17 vCPU-hours."]}}